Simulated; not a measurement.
{"formula": "HfNiGe", "space_group": "Pnma", "property": "plasma frequency and Fermi velocity", "method": {"name": "r²SCAN", "program": "The DFT code and BoltzTraP2 26.3.1", "known_error": "In our tests on 28 metals, its plasma frequencies missed the measured ones by 13% in the median and were mostly too high, most of all in the magnets Fe and FeSn, at 1.7 and 2.6 times the measured."}, "notes": ["BoltzTraP2 interpolated the bands from 1316 irreducible k-points. The sums over the Fermi surface are at 300 K, without spin–orbit coupling. The plasma frequency is Drude's, unscreened. All electrons are taken to have one mean free path λ, which isn't calculated. Correlations that make electrons heavier are left out.", "The remaining notes are on the crystal's structure and ground state.", "A real form can lie above another if it is made at high pressure or temperature. DFT can also misrank two forms, as r²SCAN puts rutile above anatase, and hcp Co above bcc."], "caution": "Some of these results are doubtful; see the notes after them.", "values": {"plasma_frequency_eV": 1.1, "rms_fermi_velocity_1e5_m_per_s": 2.65, "resistivity_times_mean_free_path_1e-16_ohm_m2": 121, "lowest_plasma_frequency_eV": 0.86, "highest_plasma_frequency_eV": 1.33, "resistivity_times_mean_free_path_along_best_axis_1e-16_ohm_m2": 87.8, "resistivity_times_mean_free_path_along_worst_axis_1e-16_ohm_m2": 191}, "structure": {"cell": {"a": 6.49, "b": 3.848, "c": 7.269}, "sites": [["Hf", "4c", 0.0184, 0.25, 0.1902], ["Ni", "4c", 0.1389, 0.25, 0.5622], ["Ge", "4c", 0.2652, 0.25, 0.8851]], "relaxed_in": "r²SCAN", "starting_structure": "a calculated one from the Materials Project"}, "ground_state": {"method": "r²SCAN", "program": "dft", "energy_above_hull_meV_per_atom": 37, "magnetic_order": "none"}, "notes_on_the_results": {"notes": ["The plasma frequency is 1.33 eV along b, 1.07 along c and 0.86 along a, with a root mean square of 1.10.", "The resistivity times λ is 87.8 × 10⁻¹⁶ Ω m² along b, 122 along c and 191 along a, with a harmonic mean of 121.", "In this method it has few carriers, whose number rests on a slight overlap of the bands, so these figures are only rough.", "The remaining notes are on the crystal's structure and ground state.", "The crystal lies 37 meV per atom above another structure of this formula, one built by analogy with a form of HfNiSn, in space group F-43m."]}, "run_times": {"this_property": ["r²SCAN single point with band energies, 8 runs (12 atoms, 240 k-points): from 11 s (bands at 84 k-points) to 30 s (bands at 658 k-points) on 16 vCPUs (AMD EPYC), summing to 2.8 min.", "BoltzTraP2, band interpolation and Boltzmann transport, 4 runs (12 atoms): from 3 s (6 bands, 84 irreducible k-points) to 11 s (8 bands, 1,316 irreducible k-points) on 4 vCPUs (AMD EPYC), summing to 21 s.", "Together these used 45 vCPU-minutes."]}}